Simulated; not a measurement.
{"formula": "Co3CrS4", "space_group": "P-43m", "property": "magnetocrystalline anisotropy and orbital moments", "method": {"name": "r²SCAN with spin–orbit coupling, by second variation with a local stand-in for r²SCAN's exchange–correlation kernel in the spins' response", "program": "dft", "known_error": "On 20 ferromagnetic metals in our tests, given their measured structures and orders, it had the measured easy direction for 15 and the anisotropy constant within a factor of two for 10, but another order can reverse its sign."}, "notes": ["Orbital moments are means over a site's atoms, within atomic spheres, in second variation, and positive where parallel to the atom's spin.", "The finest k-mesh has 1,024 points, with 161 empty bands and a smearing of 0.1 eV.", "The anisotropy is for 0 K, and includes the dipolar energy. We haven't tested the orbital moments against measurements.", "The remaining notes are on the crystal's structure and ground state.", "r²SCAN can give a metal moments that are too large, or that the real one lacks, and can choose the wrong order.", "r²SCAN puts the magnetic metals Cr, Fe and Co too low in energy beside many of their compounds, so this crystal's energy above the hull may be too high."], "caution": "Some of these results are doubtful; see the notes after them.", "values": {"anisotropy_constant_MJ_per_m3": 0.036, "anisotropy_energy_meV_per_magnetic_atom": 0.0081, "easy_axis": "[110]", "hard_axis": "[1 −1 0]", "direction_is_clear_of_the_k_point_error": true, "orbital_moments_μB": {"spins along [110]": {"Co": 0.077, "Cr": -0.009}, "spins along c": {"Co": 0.083, "Cr": 0.005}}}, "structure": {"cell": {"a": 5.26}, "sites": [["Co", "3c", 0, 0.5, 0.5], ["Cr", "1b", 0.5, 0.5, 0.5], ["S", "4e", 0.2561, 0.2561, 0.2561]], "relaxed_in": "r²SCAN", "starting_structure": "a calculated one from the Alexandria database"}, "ground_state": {"method": "r²SCAN", "program": "dft", "energy_above_hull_meV_per_atom": 139, "magnetic_order": "antiferromagnetic"}, "notes_on_the_results": {"notes": ["In the calculated order, spins are opposed in 5/6 of the Co–Cr pairs at 2.63 Å and in 1/3 of the Co–Co pairs at 3.72 Å. The real crystal's pattern can be another.", "Spin–orbit coupling is added to the collinear state by second variation. In r²SCAN the spin moments within atomic spheres are Co ±1.97 and ±1.92; Cr ±1.85; S ±0.12 and ±0.08 μB. The magnetic atoms are taken to be those of Co and Cr.", "The easiest direction is [110]. Spins along c cost 0.0081 meV per magnetic atom more, and along [1 −1 0], the hardest, 0.0641. The barrier between the first two is K = 0.0356 MJ/m³, to within about 0.0041 from the k-points and their smearing. The order has less symmetry than the crystal, and this is for the domain whose spins are reversed by the shortest step along c and kept by that along a.", "In meV per magnetic atom, the energy along c less that along [110] is made of +0.0118 from spin–orbit coupling in second variation and −0.0037 from the dipolar fields of every atom's moment, an anion's too (without a sample's shape). Half the change in each element's spin–orbit energy is Co −0.0346, Cr +0.0491, S −0.0032. That splits what two elements cause together equally between them, and would add up to the first part if second order were exact.", "The elements' parts nearly cancel, so second variation may be far off a self-consistent result.", "The remaining notes are on the crystal's structure and ground state.", "In its magnetic order, a distortion strains the crystal by up to 1.5% and shifts atoms by up to 0.03 Å, which is averaged out in the structure that is given.", "The ground state's bands, in r²SCAN, touch or overlap only slightly, and that functional can close a real gap."]}, "run_times": {"this_property": ["r²SCAN single point with force-theorem magnetic anisotropy, 2 runs (16 atoms, 128 k-points, spin-polarised): 2.4 min and 6.8 min (1,024-point k-mesh for the non-self-consistent bands) on 16 vCPUs (AMD EPYC).", "pymatgen, Ewald sums of magnetic dipoles: 2 s on 4 vCPUs (AMD EPYC).", "Together these used 2.4 vCPU-hours."]}}